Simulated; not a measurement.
{"formula": "KAgF5", "space_group": "C2/m", "property": "optical response and colour of a metal", "method": {"name": "r²SCAN", "program": "dft", "known_error": "In our tests on 21 metals, its reflectance near 633 nm missed the measured one by 4 percentage points in the median, but by 19 to 28 in copper, TiN and AuAl₂, and in an earlier test by 38 in VN."}, "notes": ["The spectrum is that of independent particles, without local fields or spin–orbit coupling. The free electrons' damping isn't calculated, but taken as 0.1 eV. The transitions between bands are smeared by 0.1 eV, and their lifetimes, which would smooth peaks and dips, are left out.", "The lowest plasmon is taken as the first energy at which ε₁ rises through zero with an ε₂ under 2, or under 5 if that zero is sharp. The strongest peak of energy loss can lie far higher."], "caution": "Some of these results are doubtful; see the notes after them.", "structure": {"cell": {"a": 9.01, "b": 4.16, "c": 5.989, "beta": 113.32}, "sites": [["K", "2a", 0, 0, 0], ["Ag", "2d", 0, 0.5, 0.5], ["F", "2c", 0, 0, 0.5], ["F", "4i", 0.332, 0, 0.1802], ["F", "4i", 0.3575, 0, 0.666]], "relaxed_in": "r²SCAN", "starting_structure": "a guess, made by putting other elements into another crystal's structure, and relaxing or resizing it with learned potentials"}, "values": {"unscreened_plasma_energy_of_free_electrons_eV": 2.82, "least_unscreened_plasma_energy_over_polarisations_eV": 0.07, "polarisation_of_plasmon_and_onset": "in the direction in which the crystal conducts best", "lowest_plasmon_eV": 3.85, "interband_onset_eV": 13.17, "width_of_clear_window_above_plasmon_eV": 9.33, "reflectance_percent": {"450 nm": 33, "550 nm": 39, "633 nm": 40, "650 nm": 40}, "permittivity_at_633_nm": {"ε1": 2.1, "ε2": 0.42}, "interband_ε2": {"0.5 eV": 0.0, "0.75 eV": 0.0, "1 eV": 0.01, "1.25 eV": 0.08, "1.5 eV": 0.22, "2 eV": 0.33, "3 eV": 1.8, "5 eV": 1.7}, "colour_CIELAB": {"L*": 68, "a*": 1, "b*": 7, "C*": 7}, "sunlight_absorbed_by_an_opaque_piece_percent": 62, "daylight_through_a_10_nm_film_percent": 80, "width_of_hyperbolic_range_eV": 2.94, "absorption_of_a_small_sphere_in_water_um2_per_um3": {"400 to 700 nm": 33, "700 to 1350 nm": 2.2}, "mean_interband_ε2_from_800_to_2500_nm": 0.05}, "ground_state": {"method": "r²SCAN", "program": "dft", "energy_above_hull_meV_per_atom": 4, "magnetic_order": "none", "kind_of_order_is_decided_in_this_method": false}, "notes_on_the_results": {"notes": ["A reflectance is a flat surface's at normal incidence, and the colour is that of its mirror reflection in daylight. They and ε are means over polarisations. The film is free-standing, and the sunlight is AM1.5G. The sphere is far smaller than the wavelength, and a value for a range is a mean over photon energy.", "The crystal is so anisotropic that the film is calculated from the whole tensor of ε, and not from its mean. The film's value is the daylight that passes through flat grains which are much wider than the wavelength, averaged over all their orientations, for unpolarised light that falls face on. A single crystal 10 nm thick would pass 56 to 89%, depending on its orientation. A film whose grains are far smaller than its thickness would pass 77%, by Bruggeman's effective medium. We haven't tested either model of the grains against a measured film, and grains of a size between them can give a value outside both.", "The free electrons' plasma energy is 2.82 eV (4.9 along b, 0.2 nearly perpendicular to the ab plane and 0.1 at 10° from a). The plasmon is given for light polarised in the direction in which the crystal conducts best. With the transitions between bands, the lowest plasmon lies at 3.85 eV, where that polarisation's ε₁ rises through zero and ε₂, with the free electrons' part, is 0.10.", "Up to 8 eV, the mean ε₂ of the transitions between bands has local peaks of 5.1 at 3.6 eV and 9.8 at 4.6 eV. For light polarised in the direction in which the crystal conducts best, the ε₂ of the transitions between bands first reaches 1 at 13.17 eV. It stays under 1 from the plasmon up to 13.17 eV, which is a clear window of 9.33 eV.", "At 633 nm, by axis, ε is −4.0 + 0.49i along b, 4.8 + 0.43i perpendicular to the bc plane and 5.5 + 0.32i along c. Depending on the polarisation, the reflectance runs from 14 to 91%, a contrast of 77 points.", "Between 0.5 and 5 eV, a small sphere of it in water absorbs with its most prominent peak at 2.03 eV, where its cross-section for each volume is 156 μm² per μm³ and ε is −3.5 + 0.47i for the polarisation that absorbs most. The sphere's plasmon needs ε₁ near −3.5 and a small ε₂.", "From 0.3 eV, the lowest energy that is looked at, to 3.24 eV the crystal is hyperbolic: ε₁ is negative for one polarisation and positive for another, and in both larger in size than ε₂. The loss matters least at 1.26 eV, where ε is −13 + 1.3i along b and 4.4 + 0.07i perpendicular to the bc plane. Its upper end is set by the negative ε₁, and just beyond it ε is −0.41 + 0.43i along b. The next widest such range is from 4.75 to 6.10 eV.", "Its free electrons move almost only along one direction. Such a metal often opens a gap by a Peierls distortion, which needs a larger cell or less symmetry than the relaxation allows.", "The remaining notes are on the crystal's structure and ground state.", "By the formula's charges, there are holes on its Ag or its anions, which r²SCAN may spread too far. So the real crystal may have moments or a gap, as most other salts with such holes do in our calculations."]}, "run_times": {"this_property": ["r²SCAN single point with independent-particle optics (7 atoms, 576 k-points, 288-point k-mesh for the optics, 65 bands, k·p interpolation between the k-points): 73 s on 4 vCPUs (Intel Xeon)."]}}